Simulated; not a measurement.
{"formula": "Ag2IBr", "space_group": "I-42d", "property": "relaxed structure and formation energy", "method": {"name": "r²SCAN+rVV10", "program": "our DFT code"}, "notes": ["A learned potential took the relaxation's first steps, and DFT finished it. No distortion of lower symmetry was looked for, except any that an order of spins or orbitals brings, so the crystal may be unstable against one.", "The values with spin–orbit coupling rest on a further run, with no atom moved. All the others leave it out. In our tests on six compounds, our DFT code and VASP differed by 0.01 eV per atom on average in the coupling's effect on the formation energy.", "The hull is built from a list of measured and predicted phases of these elements, in the same method. Most of those were relaxed by a learned potential and then loosely by DFT, which in a few left the potential's cell as it was.", "In our tests the cohesive energies of 22 transition metals missed by 0.4 eV per atom on average, and a compound carries its elements' errors in proportion.", "The formation energy is relative to fcc Ag, solid I₂ and solid Br₂.", "Our list of phases has no other structure of this formula, so none was compared.", "r²SCAN+rVV10 puts Cu's and Ag's filled d levels too high, so such a compound's gap is typically 1 to 2 eV too narrow, and can close.", "With spin–orbit coupling a gap in r²SCAN+rVV10 is usually too narrow, so it needn't be nearer the real one than the gap without."], "structure": {"cell": {"a": 6.302, "c": 12.904}, "sites": [["Ag", "8d", 0.2653, 0.25, 0.125], ["I", "4a", 0, 0, 0], ["Br", "4b", 0, 0, 0.5]], "relaxed_in": "r²SCAN+rVV10", "before_relaxation": {"source": "a calculated one from the Alexandria database", "space_group": "I-42d", "cell": {"a": 6.466, "c": 12.948}, "sites": [["Ag", "8d", 0.2613, 0.25, 0.125], ["I", "4a", 0, 0, 0], ["Br", "4b", 0, 0, 0.5]]}}, "values": {"formation_energy_eV_per_atom": -0.303, "energy_above_hull_meV_per_atom": 49, "cohesive_energy_eV_per_atom": 2.62, "band_gap_eV": 1.58, "gap_is_direct": true, "least_direct_gap_eV": 1.58, "density_g_per_cm3": 5.48, "volume_Å3_per_atom": 32.03, "magnetic_order": "none", "formation_energy_with_spin_orbit_eV_per_atom": -0.292, "band_gap_with_spin_orbit_eV": 1.44, "least_direct_gap_with_spin_orbit_eV": 1.44, "dimensions_of_bonding": 3, "is_polar": false, "nearest_neighbours_Å": {"Ag–Br": 2.7, "Ag–I": 2.81}, "neighbours": {"Ag": "2 Br at 2.70 Å and 2 I at 2.81 Å [AgBr₂I₂ tetrahedron, angles 107 to 113°]", "I": "4 Ag at 2.81 Å", "Br": "4 Ag at 2.70 Å"}, "lowest_mixture_of_other_formulas": [{"formula": "AgBr", "space_group": "Fm-3m", "share_of_atoms": 0.5, "formation_energy_eV_per_atom": -0.436, "structure_is_from": "the Materials Project"}, {"formula": "AgI", "space_group": "P6_3mc", "share_of_atoms": 0.5, "formation_energy_eV_per_atom": -0.269, "structure_is_from": "the Materials Project"}], "energy_above_that_mixture_meV_per_atom": 49}, "notes_on_the_results": {"notes": ["Through its 2 I and 2 Br, Ag shares corners with 12 Ag (Ag–Br/I–Ag 107 to 111°).", "The relaxed crystal is itself among the listed phases, one from Alexandria.", "No moments survive from a start with parallel spins.", "The band gap is direct, at Γ."], "on_the_method": {"known_error": "On compounds with a large volume per atom in our tests, it missed measured formation enthalpies by 0.06 eV per atom and volumes by 1.7% on average. Its competing phases and elements may have used any of our builds. Put on one zero, their energies agreed within 0.13 meV per atom in nine of ten, but about one magnetic run in fifty ended in another state."}}, "run_times": {"relaxation_and_ground_state": ["The learned potential PET-MAD, first guess at the structure, which DFT may not use (8 atoms): 9 s on 4 vCPUs (Intel Xeon).", "Our DFT code, r²SCAN+rVV10 single point, 3 runs (8 atoms): from 11 s (32 k-points) to 17 s (32 k-points, spin-polarised) on 4 vCPUs (Intel Xeon), summing to 44 s.", "Our DFT code, r²SCAN+rVV10 relaxation (8 atoms, 32 k-points, 7 steps): 23 s on 4 vCPUs (Intel Xeon).", "Our DFT code, r²SCAN+rVV10 single point with band energies, 2 runs (8 atoms, 32 k-points): 10 s (bands at 3 k-points) and 22 s (bands at 39 k-points) on 4 vCPUs (Intel Xeon).", "Our DFT code, r²SCAN+rVV10+SOC single point with band energies, 2 runs (8 atoms, 32 k-points): 6 s (with a search for the band edges over many further k-points) and 19 s (bands at 8 k-points) on 16 vCPUs.", "Together these used 14 vCPU-minutes."]}}